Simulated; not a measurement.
{"property": "migration barrier, by several methods", "host": "SiC", "host_structure": "4H", "defect": "interstitial Pt", "charge": 2, "unpaired_electrons": 0, "definition": "The highest point of the lowest path that was found on which the guest can travel without end in at least one direction, counted from the defect's lowest form (a form is a relaxed local minimum), at a fixed charge and spin. As for diffusion in equilibrium, the path needn't pass through that form, though a guest that starts there has to get out of it first. The guest may take a host atom's site while that atom stays beside it (within 3.3 Å for the lowest form, unless the path has a lower one, and about 4.7 Å on the way, or 0.3 Å more in the larger cell). It leaves out the energy to form the defect, and any trapping at others. That path is r²SCAN's, for travel within the (0 0 1) plane. A rough first look in r²SCAN tried the charges +2, +1 and 0. This one was taken as the lowest of those over part of the gap. It needn't be the stable one at a given Fermi level.", "in_every_method": "The structures are r²SCAN's, in fixed supercells on the host's r²SCAN lattice, and the other methods' values are at those. A method shares the doubts of those that it builds on. There is no zero-point, thermal or spin–orbit term, and the two functionals have no added dispersion term. The values are for supercells with no spin polarisation, and a state with opposite moments on two parts of the defect can be lower. A charged cell has a uniform background, and no correction, which would nearly cancel in a barrier.", "check_against_measurements": "Only the two functionals were set against measurements of anything like this defect. The search can miss a lower form or path, which no later method would mend, and a measured barrier can include trapping or be along a harder direction.", "methods": [{"method": "r²SCAN", "program": "dft", "how": "Plane-wave PAW DFT, on the host's r²SCAN lattice, with the supercell fixed and all atoms free. Forms were relaxed from many starts and joined by climbing-image elastic bands, in r²SCAN at 420 eV, in 96 sites with one mean-value k-point. The search then went on from its low forms and hops in 400 sites with one mean-value k-point. In all it took 378 relaxations and 395 bands in r²SCAN. r²SCAN's barrier is from single points on the deciding structures, at 520 eV with 2×2×2 k-points. Those runs were made earlier, and aren't among the times below.", "known_error": "It missed 10 loosely measured barriers of interstitials, most in nitrides, by 0.43 eV on average (at worst 1.15 too low).", "barrier_eV": 1.91}, {"method": "HSE06", "program": "dft", "how": "r²SCAN's value, plus the change from r²SCAN to HSE06 in self-consistent single points, in 96 sites at 520 eV with one mean-value k-point.", "known_error": "With its own structures it did about as well as r²SCAN on those.", "barrier_eV": 1.95}, {"method": "RPA+ on r²SCAN's orbitals", "program": "dft", "how": "r²SCAN's value, plus the change from r²SCAN to exact exchange with random-phase correlation and a local short-range correction, evaluated once on r²SCAN's orbitals. That is for the whole cell of 96 sites at 500 eV, without the cores' correlation, at the one k-point (½, ½, 0).", "known_error": "It wasn't checked on this sort of defect, and was no nearer than r²SCAN to other guests' measured barriers. Another k-point moved its change by up to 0.24 eV in a test with a small gap, and by 0.03 or less in four others.", "barrier_eV": 1.84, "each_run_with_its_scf": ["11.7 minutes on 32 vCPUs, with 20 GiB", "11.2 minutes on 32 vCPUs, with 20 GiB"]}, {"method": "RPA+ on HSE06's orbitals", "program": "dft", "how": "HSE06's value, plus the change from HSE06 to exact exchange with random-phase correlation and a local short-range correction, evaluated once on HSE06's orbitals. That is for the whole cell of 96 sites at 500 eV, without the cores' correlation, at the one k-point (½, ½, 0).", "known_error": "It wasn't checked on this sort of defect, and was no nearer than r²SCAN to other guests' measured barriers. Other k-points moved its change by up to 0.05 eV in five hops in Si and Ge.", "barrier_eV": 1.88, "each_run_with_its_scf": ["13.0 minutes on 32 vCPUs, with 25 GiB", "12.7 minutes on 32 vCPUs, with 25 GiB"]}, {"method": "CCSD(T) embedded in RPA+", "program": "dft", "how": "The value in RPA+ on HSE06's orbitals, plus the change when coupled cluster with singles, doubles and perturbative triples replaces it for 56 electrons on and around 1 Pt, 5 C and 7 Si, in the same cell and at the same k-point. It keeps about 8 to 11 virtual natural orbitals for each occupied one, with an MP2 correction for more. The rest of the crystal stays in RPA+.", "known_error": "It wasn't checked on this sort of defect, and was no nearer than r²SCAN to other guests' measured barriers. A larger region or more virtual orbitals moved it by up to 0.03 eV in five simple closed-shell hops.", "barrier_eV": 1.71, "each_run_with_its_scf_and_rpa": ["32.9 minutes on 32 vCPUs, with 36 GiB", "39.5 minutes on 32 vCPUs, with 37 GiB"]}], "warnings_in_those_runs": {"correlation_precision": "With these settings, the correlated method runs partly below double precision."}, "structures": {"about": "r²SCAN's places in the smaller cell, in Å, of the atoms near the change, at the minimum and then at the saddle, where like atoms are paired by nearness. The saddle needn't lie beside the minimum, so the arrows needn't show a single hop, and an atom's periodic image may be nearer to the guest than the place that is shown. A star marks CCSD(T)'s region.", "unit_cell_ang": [[3.078, 0.0, 0.0], [-1.539, 2.665, 0.0], [0.0, 0.0, 10.077]], "supercell_ang": [[0.0, 0.0, 10.077], [0.0, 10.661, 0.0], [-9.233, -5.33, 0.0]], "atoms": ["Pt* 0.00 0.00 0.00 → 0.08 0.02 1.39", "C* 0.65 0.38 2.01 → -0.63 -0.37 -0.41", "C* 1.81 1.03 2.35 → 1.66 0.95 2.32", "Si* -0.57 -0.33 3.08 → -0.73 -0.42 3.40", "Si* -0.32 -0.20 -2.22 → -0.30 -0.18 -2.17", "Si* -2.02 0.81 0.58 → -1.94 0.78 0.44", "Si* -0.30 -2.16 0.57 → -0.28 -2.08 0.44", "Si* 1.90 1.09 0.56 → 1.79 1.03 0.49", "C* -0.33 -2.07 2.43 → -0.32 -2.03 2.47", "C* -1.96 0.74 2.44 → -1.91 0.73 2.47", "Si* 1.36 2.68 3.10 → 1.32 2.58 3.05", "C* -1.87 -1.09 -2.69 → -1.88 -1.09 -2.64", "Si* 3.01 -0.18 3.10 → 2.90 -0.17 3.05", "C -3.40 -0.17 -0.13 → -3.41 -0.17 -0.13", "C -1.84 -2.87 -0.13 → -1.85 -2.88 -0.13", "C 1.32 2.63 -0.18 → 1.35 2.64 -0.19", "C 2.94 -0.19 -0.18 → 2.97 -0.16 -0.19", "C -0.27 1.63 -2.68 → -0.26 1.63 -2.63", "C 1.29 -1.07 -2.69 → 1.29 -1.05 -2.64", "C -0.30 -0.18 4.91 → -0.30 -0.18 5.08", "C -1.81 2.53 -0.12 → -1.81 2.53 -0.13", "C 1.29 -2.84 -0.13 → 1.29 -2.84 -0.13", "C -0.24 3.37 2.41 → -0.26 3.37 2.40", "C 2.80 -1.91 2.41 → 2.80 -1.93 2.40", "Si -3.37 -0.17 -2.03 → -3.39 -0.16 -2.02", "Si -1.82 -2.85 -2.03 → -1.83 -2.86 -2.02", "Si -3.35 -1.94 0.52 → -3.35 -1.94 0.52"]}, "run_times": ["r²SCAN single point, in the DFT code, 2 runs (97 atoms): 8 to 9 s each on 16 vCPUs (AMD EPYC).", "HSE06 single point, in the DFT code, 2 runs (97 atoms): 31 to 33 s each on 16 vCPUs (AMD EPYC).", "RPA+ single point on r²SCAN's orbitals, in the DFT code, 2 runs (97 atoms): 673 to 705 s each on 32 vCPUs (AMD EPYC).", "RPA+ single point on HSE06's orbitals, in the DFT code, 2 runs (97 atoms): 762 to 781 s each on 32 vCPUs (AMD EPYC).", "CCSD(T) within RPA+ single point on HSE06's orbitals, in the DFT code, 2 runs (97 atoms): 1,974 to 2,369 s each on 32 vCPUs (AMD EPYC)."]}